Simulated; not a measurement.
{"formula": "Fe2TiSi", "space_group": "Fm-3m", "property": "point defect", "of": {"defect": "Fe vacancy"}, "method": {"name": "HSE06 supercell at one k-point, with the atoms held where r²SCAN left them after a search in PBEsol, and corrected for its size", "program": "VASP 6.6.1, with our DFT code for the band gap and the permittivities, and pydefect 0.10.1 for the correction", "known_error": "This sort of defect wasn't checked systematically, but donors' levels deeper than 0.1 eV were 0.3 eV from measured ones on average, and anion vacancies' 0.5 eV."}, "notes": ["Charges from +2 to −2 were calculated, in a supercell of 64 atoms whose images lie 9.8 Å apart. There, at one mean-value k-point, away from Γ, VASP relaxed eight defect structures with PBEsol, and then, with r²SCAN, the best at each charge that the defect held. A relaxation stops, often at its first step in the second functional, once it is predicted to gain under 4 meV more in the first or 8 meV in the second, and that gain is counted. One that runs out of steps may have up to 50 meV left. The size correction (after Kumagai and Oba) uses a static permittivity of 49.", "VASP then ran HSE06 on one of the defect's structures and on the perfect cell, with the atoms held. Those are the states that were stable in r²SCAN or might become so, and the hybrid hasn't tested any other charge. The valence-band top is the perfect cell's highest level, moved by r²SCAN's step from its k-point to the true top, and the gap of 1.9 eV is HSE06's by our DFT code.", "HSE06 may make the gap of a non-magnetic compound of Fe far too wide, as it does pyrite's by over 1 eV, so levels may lie nearer one edge or both than is given.", "The remaining notes are on the crystal's structure and ground state.", "In an intermetallic compound, boride, carbide or silicide of a transition metal, the gap in r²SCAN can be too wide as well as too narrow."], "caution": "Some of these results are doubtful; see the notes after them.", "values": {"host_band_gap_eV": 1.93, "stable_charges": null, "transition_levels": [{"charges": "0/-1", "above_valence_band_eV": null, "below_conduction_band_eV": null}, {"charges": "-1/-2", "above_valence_band_eV": null, "below_conduction_band_eV": null}]}, "structure": {"cell": {"a": 5.644}, "sites": [["Fe", "8c", 0.25, 0.25, 0.25], ["Ti", "4a", 0, 0, 0], ["Si", "4b", 0.5, 0.5, 0.5]], "relaxed_in": "r²SCAN", "starting_structure": "a calculated one from the Materials Cloud three-dimensional crystals database, as copied in the data set Massive Atomic Diversity"}, "ground_state": {"method": "r²SCAN", "program": "our DFT code", "energy_above_hull_meV_per_atom": 0, "magnetic_order": "none"}, "notes_on_the_results": {"notes": ["In a hybrid, at least one of this crystal's defects came out stable throughout the gap with its spin spread over many atoms. So the host's own atoms probably take moments in any cell that has spin, which then lies far too low beside those that were run without it. No charge or level here is settled.", "As the Fermi level rises through the gap, the defect's charge seems to go from 0 to −1, then −2. (0/−1) isn't settled: at a charge of 0, a further hole may well be held like the one before it, but this method can't show by how much. (−1/−2) isn't settled: at a charge of −1, its hole might trap itself in so polar a crystal, and no distortion that would trap it was calculated. It isn't known whether the defect can turn positive.", "Counting from the valence-band top, the study from r²SCAN's energies, in the same gap, has (0/−1) not settled; (−1/−2) not settled. Not all of that study's levels are settled.", "At a charge of −2, its 4 nearest Ti (at first 2.44 Å away) move about 0.15 Å inwards, its 4 nearest Si (at first 2.44 Å away) move by under 0.05 Å on average, and its 6 nearest Fe (at first 2.82 Å away) move about 0.05 Å outwards."]}, "run_times": {"this_property": ["Our DFT code, r²SCAN single point (4 atoms, 6×6×6 k-mesh): 4 s on 4 vCPUs (AMD EPYC).", "Our DFT code, HSE06 single point with band energies (4 atoms, 7×7×7 k-mesh, bands at 1 k-point): 14 s on 16 vCPUs (AMD EPYC).", "Our DFT code, r²SCAN single point with band energies (4 atoms, 432 k-points, bands at 4 k-points): 4 s on 4 vCPUs (AMD EPYC).", "Our DFT code, r²SCAN DFPT Γ-point phonons, permittivity and Born charges with their ground state (4 atoms, 8×8×8 k-mesh, further k-points of its own for the field's response): 17 s on 4 vCPUs (AMD EPYC).", "pydefect, finite-size charge corrections, 8 runs: 1 to 4 s each on 4 vCPUs, summing to 20 s.", "Its runs, timed or not, include those on the perfect crystal, and the semilocal search for the defect's structures."]}}